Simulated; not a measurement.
{"formula": "Ag6GaSb", "space_group": "P4/mmm", "property": "Bader charges", "method": {"name": "r²SCAN, with Bader's analysis of the density", "program": "our DFT code", "known_error": "In our tests on over 100 crystals, our DFT code's and VASP's mean charges of an element differed by 0.01 e in the median, and by about 0.3 e at most, in perchlorates, where our DFT code's match a calculation with all the electrons."}, "notes": ["Sites are numbered by element in the order of the structure's list, and are given only where an element's atoms differ by 0.05 e or more.", "A Bader charge is not an oxidation state: in a salt it's usually smaller, and in an alloy it also counts how the atoms share the space.", "Our own script averages the atoms' charges, and gives any maximum of the density on a bond between two like atoms of a non-metal or metalloid to those atoms.", "Electrons between the atoms, as in an electride, count as an atom's unless the density has a maximum there.", "The values leave out spin–orbit coupling."], "structure": {"cell": {"a": 4.157, "c": 8.402}, "sites": [["Ag", "1a", 0, 0, 0], ["Ag", "1b", 0, 0, 0.5], ["Ag", "4i", 0, 0.5, 0.2364], ["Ga", "1c", 0.5, 0.5, 0], ["Sb", "1d", 0.5, 0.5, 0.5]], "relaxed_in": "r²SCAN", "starting_structure": "a calculated one from the Alexandria database"}, "values": {"mean_charges_e": {"Ag": -0.04, "Ga": 0.27, "Sb": -0.05}, "charges_of_unlike_sites_e": {"Ag1": -0.07, "Ag2": 0.0, "Ag3": -0.04}, "mean_basin_volumes_Å3": {"Ag": 17.8, "Ga": 15.8, "Sb": 22.9}}, "ground_state": {"method": "r²SCAN", "program": "our DFT code", "energy_above_hull_meV_per_atom": 98, "magnetic_order": "none"}, "run_times": {"this_property": ["Our DFT code, r²SCAN single point with Bader charges (8 atoms, 576 k-points): 21 s on 4 vCPUs (AMD EPYC)."]}}